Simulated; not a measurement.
{"material": "TiN(001) on TiSi₂(010) (C49 structure)", "family": "metal films on silicides and a germanide", "design": {"metal": "TiN(001)", "substrate": "C49-TiSi2(010)"}, "interface": "TiN(001) on TiSi₂(010) (C49 structure)", "metal_structure": "rock salt", "model": "A clean film on a clean face, at 0 K. It is strained to a common cell with at least six of its atoms to a layer, and never to a smaller one or a multiple of that, even where the two lattices match, so it usually meets the face at many different sites. The work of adhesion is the work to part them, or twice the metal's surface energy if that is less. The contact angle follows from it by the Young–Dupré equation.", "method": "r²SCAN+rVV10 with PAW at 450 eV, in the DFT code. The learned potential PET-MAD searched for the face's reconstruction and the film's placing, and DFT relaxed the lowest that it found, with the ceramic's lower half held and the film's outer layers rigid. There is no dipole correction. Each material's crystal and surface energy, and an insulator's band edges, were calculated once beforehand, and aren't among this design's timed runs.", "check_against_measurements": {"summary": "No measurement of wetting was found for these crystals, so the values are unchecked. On insulating oxides and halides, the same method's changes were 0.73 J/m² off, against 0.84 for predicting none.", "properties": {}}, "warnings": ["The film is perfectly ordered, and none of its elements is let gather at a face. Its contact angle is only formal."], "work_of_adhesion_J_per_m2": 1.67, "work_to_part_J_per_m2": 1.67, "work_to_part_before_sides_relax_J_per_m2": 2.58, "work_to_part_by_PET_MAD_J_per_m2": 0.98, "given_back_as_sides_relax_J_per_m2": {"film": 0.65, "ceramic": 0.26}, "contact_angle_degrees": 94, "metal_surface_energy_J_per_m2": 1.78, "ceramic_surface_energy_mean_of_both_faces_J_per_m2": 2.02, "first_layer_above_highest_ceramic_atom_angstrom": 1.9, "first_layer_to_nearest_ceramic_atom": {"N–Si": {"least_angstrom": 1.89, "mean_angstrom": 2.79, "film_atoms": 10, "film_atoms_near_the_least": 2, "near_means_within_angstrom": 0.35}, "N–Ti": {"least_angstrom": 2.61, "mean_angstrom": 3.32, "film_atoms": 10, "film_atoms_near_the_least": 1, "near_means_within_angstrom": 0.35}, "Ti–Si": {"least_angstrom": 2.61, "mean_angstrom": 2.68, "film_atoms": 10, "film_atoms_near_the_least": 10, "near_means_within_angstrom": 0.35}, "Ti–Ti": {"least_angstrom": 3.08, "mean_angstrom": 3.22, "film_atoms": 10, "film_atoms_near_the_least": 9, "near_means_within_angstrom": 0.35}}, "in_the_top_angstrom_of_a_cell_of_the_bare_face": "1 Si and 1 Ti", "area_angstrom2": 87.8, "film_principal_strains": [0.0514, -0.0643], "angle_as_laid_between_film_shortest_in_plane_bond_and_face_shortest_repeat_degrees": 28.9, "k_mesh": [3, 3, 1], "crystals": ["TiSi₂ is indexed in Cmcm, with a = 3.521 Å, b = 13.469 Å, c = 3.562 Å, as DFT relaxed it. It started from the Materials Project's entry mp-1077503, which PET-MAD relaxed first."], "structure_relaxed_by_PET_MAD": {"cell_angstrom": [[3.521, 7.125, 0.0], [-10.564, 3.562, 0.0], [0.0, 0.0, 31.519]], "elements": ["Si", "Si", "Si", "Si", "Si", "Si", "Si", "Ti", "Ti", "Ti", "Ti", "Ti", "Ti", "Ti", "Si", "Si", "Si", "Si", "Si", "Si", "Si", "Si", "Si", "Si", "Si", "Si", "Si", "Si", "Ti", "Ti", "Ti", "Ti", "Ti", "Ti", "Ti", "Si", "Si", "Si", "Si", "Si", "Si", "Si", "Si", "Si", "Si", "Si", "Si", "Si", "Si", "Ti", "Ti", "Ti", "Ti", "Ti", "Ti", "Ti", "Si", "Si", "Si", "Si", "Si", "Si", "Si", "Si", "Si", "Si", "Si", "Si", "Si", "Si", "Ti", "Ti", "Ti", "Ti", "Ti", "Ti", "Ti", "Si", "Si", "Si", "Si", "Si", "Si", "Si", "Ti", "Ti", "Ti", "Ti", "Ti", "Ti", "Ti", "Ti", "Ti", "Ti", "N", "N", "N", "N", "N", "N", "N", "N", "N", "N", "Ti", "Ti", "Ti", "Ti", "Ti", "Ti", "Ti", "Ti", "Ti", "Ti", "N", "N", "N", "N", "N", "N", "N", "N", "N", "N", "Ti", "Ti", "Ti", "Ti", "Ti", "Ti", "Ti", "Ti", "Ti", "Ti", "N", "N", "N", "N", "N", "N", "N", "N", "N", "N", "Ti", "Ti", "Ti", "Ti", "Ti", "Ti", "Ti", "Ti", "Ti", "Ti", "N", "N", "N", "N", "N", "N", "N", "N", "N", "N"], "positions_angstrom": [[-7.048, 4.448, 5.5], [-7.048, 8.01, 5.5], [-3.527, 4.448, 5.5], [-3.527, 8.01, 5.5], [-0.005, 0.886, 5.5], [-0.005, 4.448, 5.5], [-0.005, 8.01, 5.5], [-5.286, 6.23, 5.985], [-5.286, 9.792, 5.985], [-1.765, 6.23, 5.985], [-5.286, 2.667, 5.985], [-8.808, 6.23, 5.985], [1.756, 6.23, 5.985], [-1.765, 2.667, 5.985], [-5.285, 4.451, 7.952], [-5.285, 8.013, 7.952], [-1.764, 4.451, 7.952], [-1.764, 8.013, 7.952], [-8.806, 4.451, 7.952], [1.758, 4.451, 7.952], [-1.764, 0.888, 7.952], [-7.046, 6.232, 7.958], [-7.046, 9.795, 7.958], [-3.524, 6.232, 7.958], [-7.046, 2.67, 7.958], [-0.003, 2.67, 7.958], [-0.003, 6.232, 7.958], [-3.524, 2.67, 7.958], [-7.044, 4.452, 9.954], [-7.044, 8.015, 9.954], [-3.522, 4.452, 9.954], [-3.522, 8.015, 9.954], [-0.001, 0.89, 9.954], [-0.001, 4.452, 9.954], [-0.001, 8.015, 9.954], [-5.282, 6.234, 10.545], [-5.282, 9.797, 10.545], [-1.761, 6.234, 10.545], [-5.282, 2.672, 10.545], [-8.804, 6.234, 10.545], [1.761, 6.234, 10.545], [-1.761, 2.672, 10.545], [-5.29, 4.458, 12.13], [-5.291, 8.014, 12.132], [-1.748, 4.452, 12.131], [-1.748, 8.008, 12.131], [-8.81, 4.455, 12.137], [1.763, 4.452, 12.124], [-1.75, 0.887, 12.138], [-7.054, 6.253, 12.766], [-7.044, 9.787, 12.776], [-3.519, 6.232, 12.733], [-7.042, 2.663, 12.697], [0.008, 2.68, 12.777], [0.017, 6.212, 12.767], [-3.516, 2.678, 12.698], [-7.015, 4.438, 14.676], [-7.035, 8.026, 14.811], [-3.509, 4.439, 14.704], [-3.528, 8.03, 14.701], [0.005, 0.892, 14.764], [-0.001, 4.444, 14.814], [-0.022, 8.033, 14.677], [-5.267, 6.245, 14.74], [-5.252, 9.816, 14.728], [-1.772, 6.224, 14.742], [-5.279, 2.674, 14.696], [-8.795, 6.243, 14.804], [1.756, 6.229, 14.803], [-1.784, 2.655, 14.731], [-5.242, 4.428, 16.617], [-5.237, 8.121, 16.741], [-1.803, 4.341, 16.747], [-1.797, 8.039, 16.613], [-8.675, 4.444, 16.684], [1.758, 4.449, 17.006], [-1.886, 0.894, 16.684], [-6.927, 6.274, 16.985], [-7.045, 9.927, 17.118], [-3.517, 6.234, 17.121], [-6.86, 2.643, 17.756], [0.002, 2.534, 17.13], [-0.117, 6.197, 17.0], [-3.702, 2.695, 17.759], [-6.854, 7.004, 19.605], [-3.111, 4.851, 19.506], [-3.932, 7.604, 19.511], [-5.259, 10.491, 19.588], [0.963, 2.623, 19.616], [-0.188, 5.449, 19.614], [-0.988, 8.177, 19.661], [-6.052, 4.277, 19.663], [2.563, 6.267, 19.614], [-1.78, 1.963, 19.577], [1.762, 4.446, 19.495], [-4.958, 5.894, 19.721], [-5.967, 8.7, 19.655], [0.002, 0.882, 19.76], [-1.077, 3.756, 19.655], [-2.084, 6.559, 19.722], [-3.207, 9.51, 19.612], [-7.81, 5.184, 19.672], [0.773, 7.269, 19.672], [-3.832, 2.944, 19.613], [-7.771, 5.173, 21.806], [-3.862, 3.011, 21.749], [-4.925, 5.879, 21.792], [-5.972, 8.714, 21.788], [0.002, 0.882, 21.808], [-1.068, 3.737, 21.788], [-2.113, 6.572, 21.792], [-3.179, 9.443, 21.75], [1.761, 4.445, 21.767], [0.731, 7.281, 21.806], [-6.871, 6.949, 21.742], [-3.006, 4.793, 21.722], [-4.032, 7.659, 21.722], [-5.108, 10.5, 21.737], [0.876, 2.676, 21.748], [-0.169, 5.504, 21.744], [-1.219, 8.358, 21.739], [-5.82, 4.093, 21.74], [2.649, 6.213, 21.748], [-1.931, 1.952, 21.736], [-6.864, 6.938, 23.907], [-2.991, 4.8, 23.907], [-4.047, 7.65, 23.907], [-5.104, 10.5, 23.907], [0.883, 2.663, 23.907], [-0.174, 5.513, 23.907], [-1.23, 8.363, 23.907], [-5.808, 4.088, 23.907], [2.643, 6.225, 23.907], [-1.934, 1.95, 23.907], [1.763, 4.444, 23.907], [-4.928, 5.869, 23.907], [-5.984, 8.719, 23.907], [0.002, 0.882, 23.907], [-1.054, 3.732, 23.907], [-2.11, 6.582, 23.907], [-3.167, 9.431, 23.907], [-7.745, 5.157, 23.907], [0.707, 7.294, 23.907], [-3.871, 3.019, 23.907], [-7.745, 5.157, 26.019], [-3.871, 3.019, 26.019], [-4.928, 5.869, 26.019], [-5.984, 8.719, 26.019], [0.002, 0.882, 26.019], [-1.054, 3.732, 26.019], [-2.11, 6.582, 26.019], [-3.167, 9.432, 26.019], [1.763, 4.444, 26.019], [0.707, 7.294, 26.019], [-6.864, 6.938, 26.019], [-2.991, 4.8, 26.019], [-4.047, 7.65, 26.019], [-5.104, 10.5, 26.019], [0.883, 2.663, 26.019], [-0.174, 5.513, 26.019], [-1.23, 8.363, 26.019], [-5.808, 4.088, 26.019], [2.643, 6.225, 26.019], [-1.934, 1.95, 26.019]]}, "structure_relaxed_by_DFT": {"cell_angstrom": [[3.521, 7.125, 0.0], [-10.564, 3.562, 0.0], [0.0, 0.0, 31.519]], "elements": ["Si", "Si", "Si", "Si", "Si", "Si", "Si", "Ti", "Ti", "Ti", "Ti", "Ti", "Ti", "Ti", "Si", "Si", "Si", "Si", "Si", "Si", "Si", "Si", "Si", "Si", "Si", "Si", "Si", "Si", "Ti", "Ti", "Ti", "Ti", "Ti", "Ti", "Ti", "Si", "Si", "Si", "Si", "Si", "Si", "Si", "Si", "Si", "Si", "Si", "Si", "Si", "Si", "Ti", "Ti", "Ti", "Ti", "Ti", "Ti", "Ti", "Si", "Si", "Si", "Si", "Si", "Si", "Si", "Si", "Si", "Si", "Si", "Si", "Si", "Si", "Ti", "Ti", "Ti", "Ti", "Ti", "Ti", "Ti", "Si", "Si", "Si", "Si", "Si", "Si", "Si", "Ti", "Ti", "Ti", "Ti", "Ti", "Ti", "Ti", "Ti", "Ti", "Ti", "N", "N", "N", "N", "N", "N", "N", "N", "N", "N", "Ti", "Ti", "Ti", "Ti", "Ti", "Ti", "Ti", "Ti", "Ti", "Ti", "N", "N", "N", "N", "N", "N", "N", "N", "N", "N", "Ti", "Ti", "Ti", "Ti", "Ti", "Ti", "Ti", "Ti", "Ti", "Ti", "N", "N", "N", "N", "N", "N", "N", "N", "N", "N", "Ti", "Ti", "Ti", "Ti", "Ti", "Ti", "Ti", "Ti", "Ti", "Ti", "N", "N", "N", "N", "N", "N", "N", "N", "N", "N"], "positions_angstrom": [[-7.048, 4.448, 5.5], [-7.048, 8.01, 5.5], [-3.527, 4.448, 5.5], [-3.527, 8.01, 5.5], [-0.005, 0.886, 5.5], [-0.005, 4.448, 5.5], [-0.005, 8.01, 5.5], [-5.286, 6.23, 5.985], [-5.286, 9.792, 5.985], [-1.765, 6.23, 5.985], [-5.286, 2.667, 5.985], [-8.808, 6.23, 5.985], [1.756, 6.23, 5.985], [-1.765, 2.667, 5.985], [-5.285, 4.451, 7.952], [-5.285, 8.013, 7.952], [-1.764, 4.451, 7.952], [-1.764, 8.013, 7.952], [-8.806, 4.451, 7.952], [1.758, 4.451, 7.952], [-1.764, 0.888, 7.952], [-7.046, 6.232, 7.958], [-7.046, 9.795, 7.958], [-3.524, 6.232, 7.958], [-7.046, 2.67, 7.958], [-0.003, 2.67, 7.958], [-0.003, 6.232, 7.958], [-3.524, 2.67, 7.958], [-7.044, 4.452, 9.954], [-7.044, 8.015, 9.954], [-3.522, 4.452, 9.954], [-3.522, 8.015, 9.954], [-0.001, 0.89, 9.954], [-0.001, 4.452, 9.954], [-0.001, 8.015, 9.954], [-5.282, 6.234, 10.545], [-5.282, 9.797, 10.545], [-1.761, 6.234, 10.545], [-5.282, 2.672, 10.545], [-8.804, 6.234, 10.545], [1.761, 6.234, 10.545], [-1.761, 2.672, 10.545], [-5.288, 4.458, 12.136], [-5.288, 8.015, 12.132], [-1.755, 4.453, 12.131], [-1.755, 8.01, 12.136], [-8.81, 4.456, 12.139], [1.761, 4.453, 12.127], [-1.754, 0.887, 12.139], [-7.051, 6.253, 12.719], [-7.048, 9.79, 12.731], [-3.521, 6.233, 12.684], [-7.049, 2.668, 12.666], [0.005, 2.678, 12.731], [0.008, 6.214, 12.719], [-3.515, 2.674, 12.666], [-7.025, 4.443, 14.68], [-7.037, 8.02, 14.764], [-3.517, 4.446, 14.689], [-3.524, 8.02, 14.689], [0.001, 0.892, 14.741], [-0.004, 4.447, 14.764], [-0.016, 8.023, 14.68], [-5.268, 6.24, 14.695], [-5.26, 9.811, 14.719], [-1.771, 6.225, 14.695], [-5.281, 2.67, 14.687], [-8.8, 6.243, 14.76], [1.76, 6.224, 14.76], [-1.782, 2.655, 14.719], [-5.272, 4.432, 16.584], [-5.245, 8.075, 16.693], [-1.795, 4.39, 16.693], [-1.769, 8.032, 16.584], [-8.701, 4.46, 16.657], [1.759, 4.45, 16.925], [-1.862, 0.881, 16.657], [-6.915, 6.251, 17.089], [-7.018, 9.93, 17.202], [-3.519, 6.232, 17.204], [-6.858, 2.605, 17.72], [-0.026, 2.532, 17.206], [-0.127, 6.215, 17.093], [-3.703, 2.734, 17.72], [-6.896, 7.027, 19.606], [-3.066, 4.842, 19.5], [-3.972, 7.619, 19.499], [-5.257, 10.508, 19.551], [0.964, 2.624, 19.614], [-0.143, 5.432, 19.606], [-1.017, 8.179, 19.598], [-6.02, 4.281, 19.601], [2.563, 6.272, 19.613], [-1.781, 1.951, 19.547], [1.763, 4.448, 19.539], [-4.95, 5.899, 19.721], [-5.957, 8.698, 19.686], [0.002, 0.886, 19.743], [-1.082, 3.762, 19.686], [-2.088, 6.561, 19.722], [-3.191, 9.501, 19.589], [-7.797, 5.178, 19.654], [0.759, 7.281, 19.654], [-3.847, 2.959, 19.588], [-7.766, 5.167, 21.767], [-3.869, 3.014, 21.675], [-4.915, 5.873, 21.749], [-5.961, 8.714, 21.75], [0.003, 0.886, 21.768], [-1.077, 3.746, 21.749], [-2.122, 6.587, 21.749], [-3.168, 9.444, 21.674], [1.764, 4.448, 21.767], [0.728, 7.293, 21.766], [-6.866, 6.944, 21.745], [-3.005, 4.8, 21.714], [-4.033, 7.66, 21.714], [-5.108, 10.506, 21.724], [0.876, 2.678, 21.748], [-0.171, 5.515, 21.745], [-1.22, 8.36, 21.71], [-5.818, 4.1, 21.71], [2.65, 6.219, 21.748], [-1.929, 1.954, 21.723], [-6.864, 6.942, 23.888], [-2.99, 4.805, 23.888], [-4.047, 7.654, 23.888], [-5.103, 10.504, 23.888], [0.883, 2.667, 23.888], [-0.173, 5.517, 23.888], [-1.23, 8.367, 23.888], [-5.808, 4.092, 23.888], [2.644, 6.23, 23.888], [-1.934, 1.955, 23.888], [1.764, 4.448, 23.888], [-4.927, 5.873, 23.888], [-5.984, 8.723, 23.888], [0.003, 0.886, 23.888], [-1.054, 3.736, 23.888], [-2.11, 6.586, 23.888], [-3.166, 9.436, 23.888], [-7.744, 5.161, 23.888], [0.707, 7.298, 23.888], [-3.871, 3.023, 23.888], [-7.744, 5.161, 26.0], [-3.871, 3.023, 26.0], [-4.927, 5.873, 26.0], [-5.984, 8.723, 26.0], [0.003, 0.886, 26.0], [-1.054, 3.736, 26.0], [-2.11, 6.586, 26.0], [-3.166, 9.436, 26.0], [1.764, 4.448, 26.0], [0.707, 7.298, 26.0], [-6.864, 6.942, 26.0], [-2.99, 4.805, 26.0], [-4.047, 7.654, 26.0], [-5.103, 10.504, 26.0], [0.883, 2.667, 26.0], [-0.173, 5.517, 26.0], [-1.23, 8.367, 26.0], [-5.808, 4.092, 26.0], [2.644, 6.23, 26.0], [-1.934, 1.955, 26.0]]}, "notes_on_the_results": {"warnings": ["The ceramic's top, from which the height is taken, is at its highest Si, and 0.56 Å above the bare face's. Of the atoms in its outer 1 Å, 2 of 7 Si have risen by 0.56 to 0.57 Å and 1 of 7 Ti has risen by 0.25 Å. The rest have kept their heights within 0.1 Å."]}, "run_times": ["search of a film's placings with PET-MAD (164 atoms): 153 s on 16 vCPUs (AMD EPYC).", "r²SCAN+rVV10 relaxation of a slab, 5 runs (80 to 164 atoms): 30 to 1,036 s each on 16 vCPUs (AMD EPYC, Intel Xeon)."]}